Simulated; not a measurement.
{"formula": "IrSn2", "space_group": "Fm-3m", "property": "relaxed structure and ground state", "method": {"name": "r²SCAN+rVV10", "program": "dft", "spin_orbit_shift_from": {"band gap": "r²SCAN+rVV10+SOC", "formation energy": "r²SCAN+rVV10+SOC"}, "in_general": "The crystal is relaxed with density functional theory in a plane-wave PAW code, using r²SCAN+rVV10, with spin. That is r²SCAN, a meta-GGA functional, with the nonlocal rVV10 term for dispersion forces. DFT starts from a learned potential's guess (PET-MAD or PET-OMat) where that lies near the starting structure, and from the starting structure too where the guess goes far. A few collinear magnetic orders are tried wherever a moment survives, and the relaxation keeps the starting symmetry unless such an order lowers it. All this is at 0 K, for perfectly ordered crystals, without zero-point energy, spin–orbit coupling or a Hubbard U."}, "structure": {"cell": {"a": 6.343}, "sites": [["Ir", "4a", 0, 0, 0], ["Sn", "8c", 0.25, 0.25, 0.25]], "relaxed_in": "r²SCAN+rVV10", "starting_structure": "a measured one from the Crystallography Open Database", "before_relaxation": {"space_group": "Fm-3m", "cell": {"a": 6.338}, "sites": [["Ir", "4a", 0, 0, 0], ["Sn", "8c", 0.25, 0.25, 0.25]]}}, "values": {"volume_Å3_per_atom": 21.27, "density_g_per_cm3": 11.18, "formation_energy_eV_per_atom": -0.315, "cohesive_energy_eV_per_atom": 5.16, "band_gap_eV": 0.0, "formation_energy_with_spin_orbit_eV_per_atom": -0.302, "band_gap_with_spin_orbit_eV": 0.0, "magnetic_order": "none"}, "measured": ["Measured at an unlisted temperature: a = 6.338 Å (Wyckoff, Crystal Structures, volume 1, 1963; COD 9009019). The relaxed volume is 0.2% larger."], "notes_on_the_results": {"notes": ["Relaxed IrSn₂: space group Fm-3m, 3 atoms in the primitive cell, 21.27 Å³ per atom, 11.18 g/cm³", "Neighbours: Ir has 8 Sn at 2.75 Å [cube]. Sn has 4 Ir at 2.75 Å and 6 Sn at 3.17 Å.", "Formation energy: −0.315 eV per atom, from fcc Ir (space group Fm-3m) and grey Sn (space group Fd-3m).", "Magnetism: no moments. No lower state came from starting with parallel spins.", "Band gap (r²SCAN+rVV10): none, so it is a metal. The density of states at the Fermi level, averaged over about 0.1 eV, is 0.39 per eV per atom.", "In r²SCAN+rVV10 it is a metal with spin–orbit coupling and without it. The coupling raises the density of states at the Fermi level by 0.02 per eV per atom, to 0.41.", "In r²SCAN+rVV10 the coupling raises the formation energy by 0.013 eV per atom, to −0.302."]}, "run_times": {"this_calculation": ["r²SCAN+rVV10 single point, 4 runs (3 atoms): from 4 s (5×5×5 k-mesh, spin-polarised) to 5 s (8×8×8 k-mesh, spin-polarised, light settings) on 4 vCPUs (Intel Xeon), summing to 18 s.", "r²SCAN+rVV10 relaxation, 2 runs (3 atoms, 5 steps): 5 s (8×8×8 k-mesh) and 10 s (15×15×15 k-mesh) on 4 vCPUs (Intel Xeon).", "r²SCAN+rVV10 single point with band energies (3 atoms, 9×9×9 k-mesh, bands at 132 k-points): 6 s on 4 vCPUs (Intel Xeon).", "r²SCAN+rVV10 single point with density of states (3 atoms, 13×13×13 k-mesh): 6 s on 4 vCPUs (Intel Xeon).", "r²SCAN+rVV10+SOC single point with density of states (3 atoms, 13×13×13 k-mesh): 15 s on 16 vCPUs (AMD EPYC).", "Together these used 7.0 vCPU-minutes."]}}